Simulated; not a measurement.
{"formula": "Pb10O4(BO3)3I3", "space_group": "Cc", "property": "electric field gradients and quadrupole couplings", "method": {"name": "r²SCAN", "program": "dft", "known_error": "In our tests on 74 crystals, 83 quadrupole couplings of various elements lay typically 10% from the measured ones, and within 25% four times in five, though small ones can be far off."}, "notes": ["The gradients are for atoms at rest. Vzz is the tensor's principal value of largest size. A coupling is the size of eQVzz/h, for the isotope's tabulated quadrupole moment Q (Stone, IAEA, INDC(NDS)-0833, 2021). A site's number counts its element's sites in the structure's order.", "Spin–orbit coupling is left out, which can move the gradients at and beside Pb and I. In our tests it moved some heavy elements' by next to nothing, and Bi's in Bi₂Se₃ by over half.", "The remaining notes are on the crystal's structure and ground state.", "The gap in r²SCAN is typically 20 to 30% too narrow, by our tests.", "With spin–orbit coupling a gap in r²SCAN is usually too narrow, so it needn't be nearer the real one than the gap without."], "caution": "Some of these results are doubtful; see the notes after them.", "values": {"sites": {"Pb1": {"Vzz_1e21_V_per_m2": -46.5, "asymmetry": 0.42}, "Pb2": {"Vzz_1e21_V_per_m2": -44.2, "asymmetry": 0.02}, "Pb3": {"Vzz_1e21_V_per_m2": -32.3, "asymmetry": 0.37}, "Pb4": {"Vzz_1e21_V_per_m2": -30.6, "asymmetry": 0.32}, "Pb5": {"Vzz_1e21_V_per_m2": -37.1, "asymmetry": 0.8}, "Pb6": {"Vzz_1e21_V_per_m2": -32.5, "asymmetry": 0.52}, "Pb7": {"Vzz_1e21_V_per_m2": -28.7, "asymmetry": 0.87}, "Pb8": {"Vzz_1e21_V_per_m2": -39.0, "asymmetry": 0.71}, "Pb9": {"Vzz_1e21_V_per_m2": -32.2, "asymmetry": 0.6}, "Pb10": {"Vzz_1e21_V_per_m2": -28.3, "asymmetry": 0.56}, "B1": {"Vzz_1e21_V_per_m2": 2.62, "asymmetry": 0.15, "isotope": "11B", "quadrupole_coupling_size_MHz": 2.57, "highest_NQR_line_MHz": 1.29}, "B2": {"Vzz_1e21_V_per_m2": 2.6, "asymmetry": 0.17, "isotope": "11B", "quadrupole_coupling_size_MHz": 2.55, "highest_NQR_line_MHz": 1.28}, "B3": {"Vzz_1e21_V_per_m2": 2.58, "asymmetry": 0.2, "isotope": "11B", "quadrupole_coupling_size_MHz": 2.54, "highest_NQR_line_MHz": 1.28}, "O1": {"Vzz_1e21_V_per_m2": 4.14, "asymmetry": 0.76, "isotope": "17O", "quadrupole_coupling_size_MHz": 2.56, "highest_NQR_line_MHz": 0.704}, "O2": {"Vzz_1e21_V_per_m2": -6.77, "asymmetry": 0.51, "isotope": "17O", "quadrupole_coupling_size_MHz": 4.19, "highest_NQR_line_MHz": 1.2}, "O3": {"Vzz_1e21_V_per_m2": 3.93, "asymmetry": 0.53, "isotope": "17O", "quadrupole_coupling_size_MHz": 2.43, "highest_NQR_line_MHz": 0.695}, "O4": {"Vzz_1e21_V_per_m2": -5.51, "asymmetry": 0.61, "isotope": "17O", "quadrupole_coupling_size_MHz": 3.41, "highest_NQR_line_MHz": 0.962}, "O5": {"Vzz_1e21_V_per_m2": -6.28, "asymmetry": 0.47, "isotope": "17O", "quadrupole_coupling_size_MHz": 3.89, "highest_NQR_line_MHz": 1.12}, "O6": {"Vzz_1e21_V_per_m2": 3.46, "asymmetry": 0.34, "isotope": "17O", "quadrupole_coupling_size_MHz": 2.14, "highest_NQR_line_MHz": 0.628}, "O7": {"Vzz_1e21_V_per_m2": -2.32, "asymmetry": 0.52, "isotope": "17O", "quadrupole_coupling_size_MHz": 1.44, "highest_NQR_line_MHz": 0.411}, "O8": {"Vzz_1e21_V_per_m2": 0.88, "asymmetry": 0.82, "isotope": "17O", "quadrupole_coupling_size_MHz": 0.545, "highest_NQR_line_MHz": 0.148}, "O9": {"Vzz_1e21_V_per_m2": -1.05, "asymmetry": 0.18, "isotope": "17O", "quadrupole_coupling_size_MHz": 0.652, "highest_NQR_line_MHz": 0.194}, "O10": {"Vzz_1e21_V_per_m2": -2.25, "asymmetry": 0.83, "isotope": "17O", "quadrupole_coupling_size_MHz": 1.39, "highest_NQR_line_MHz": 0.379}, "O11": {"Vzz_1e21_V_per_m2": 3.77, "asymmetry": 0.23, "isotope": "17O", "quadrupole_coupling_size_MHz": 2.33, "highest_NQR_line_MHz": 0.692}, "O12": {"Vzz_1e21_V_per_m2": 5.59, "asymmetry": 0.96, "isotope": "17O", "quadrupole_coupling_size_MHz": 3.46, "highest_NQR_line_MHz": 0.92}, "O13": {"Vzz_1e21_V_per_m2": -6.41, "asymmetry": 0.57, "isotope": "17O", "quadrupole_coupling_size_MHz": 3.97, "highest_NQR_line_MHz": 1.13}, "I1": {"Vzz_1e21_V_per_m2": 5.37, "asymmetry": 0.74, "Vzz_axis": "at 46° to its shortest bond (to Pb)", "isotope": "127I", "quadrupole_coupling_size_MHz": 89.3, "highest_NQR_line_MHz": 24.7}, "I2": {"Vzz_1e21_V_per_m2": -4.34, "asymmetry": 0.33, "Vzz_axis": "at 78° to its shortest bond (to Pb)", "isotope": "127I", "quadrupole_coupling_size_MHz": 72.3, "highest_NQR_line_MHz": 21.2}, "I3": {"Vzz_1e21_V_per_m2": -6.02, "asymmetry": 0.4, "Vzz_axis": "towards a neighbouring Pb", "isotope": "127I", "quadrupole_coupling_size_MHz": 100, "highest_NQR_line_MHz": 29.2}}}, "structure": {"cell": {"a": 16.91, "b": 9.132, "c": 17.2, "beta": 115.8}, "sites": [["Pb", "4a", 0, 0.0266, 0], ["Pb", "4a", 0.0603, 0.4706, 0.7936], ["Pb", "4a", 0.112, 0.3203, 0.598], ["Pb", "4a", 0.1708, 0.0317, 0.8902], ["Pb", "4a", 0.183, 0.2535, 0.2318], ["Pb", "4a", 0.2559, 0.3537, 0.4518], ["Pb", "4a", 0.2971, 0.3353, 0.829], ["Pb", "4a", 0.3696, 0.2508, 0.0576], ["Pb", "4a", 0.388, 0.0422, 0.4056], ["Pb", "4a", 0.4342, 0.3377, 0.6867], ["B", "4a", 0.0276, 0.2526, 0.3884], ["B", "4a", 0.0812, 0.0854, 0.7088], ["B", "4a", 0.4743, 0.0881, 0.592], ["O", "4a", 0.0159, 0.3611, 0.1768], ["O", "4a", 0.0361, 0.2088, 0.4692], ["O", "4a", 0.0362, 0.1281, 0.6232], ["O", "4a", 0.0733, 0.0568, 0.2333], ["O", "4a", 0.0945, 0.3234, 0.3798], ["O", "4a", 0.1344, 0.182, 0.7697], ["O", "4a", 0.1969, 0.4644, 0.3169], ["O", "4a", 0.2539, 0.1524, 0.3647], ["O", "4a", 0.3045, 0.1418, 0.927], ["O", "4a", 0.3659, 0.442, 0.9638], ["O", "4a", 0.4248, 0.1816, 0.5272], ["O", "4a", 0.4499, 0.2751, 0.8181], ["O", "4a", 0.483, 0.0575, 0.0737], ["I", "4a", 0.1544, 0.353, 0.0073], ["I", "4a", 0.273, 0.048, 0.638], ["I", "4a", 0.3992, 0.35, 0.2862]], "relaxed_in": "r²SCAN", "starting_structure": "a measured one from the Crystallography Open Database"}, "ground_state": {"method": "r²SCAN", "program": "dft", "energy_above_hull_meV_per_atom": 4, "magnetic_order": "none"}, "notes_on_the_results": {"notes": ["By Löwdin's projections, I1's p orbital along the axis of Vzz holds 1.77 electrons, and the two across it 1.80 each on average; I2's p orbital along the axis of Vzz holds 1.84 electrons, and the two across it 1.80 each on average; I3's p orbital along the axis of Vzz holds 1.81 electrons, and the two across it 1.78 each on average. These counts move charge from anions to cations, so they compare only between sites with like neighbours, and to about 0.03 electron. In our tests an imbalance of under 0.2 electron followed the gradient poorly.", "We haven't compared a gradient at Pb1, Pb2, Pb3, Pb4, Pb5, Pb6, Pb7, Pb8, Pb9 and Pb10 with measurement, so the known error doesn't cover it.", "Where the asymmetry is near 1, Vzz's sign and axis say little.", "The remaining notes are on the crystal's structure and ground state.", "The ground state's band edges weren't searched for again with spin–orbit coupling, so its gap with that may be too wide."]}, "run_times": {"this_property": ["r²SCAN single point with electric field gradients (58 atoms, 32 k-points): 1.9 min on 16 vCPUs (Intel Xeon).", "r²SCAN single point (58 atoms, 32 k-points): 1.7 min on 16 vCPUs (AMD EPYC).", "Together these used 57 vCPU-minutes."]}}